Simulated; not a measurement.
{"formula": "BaBSe3", "space_group": "C2/m", "property": "orbital make-up of the electronic states", "method": {"name": "r²SCAN+rVV10, with Löwdin's projections of the states", "program": "our DFT code", "known_error": "In our tests on 61 crystals, our DFT code and VASP agreed within 0.05 eV on a centre and 1 point on a share nine times in ten, but another choice of orbitals often changes a share by 10 to 60% of itself, and typically moves a centre by 0.1 eV, or by 0.3 for an early metal's d and 0.7 for a metal's p."}, "notes": ["Our DFT code projects the states on free atoms' orbitals, made orthogonal by Löwdin's method, and our own script averages over energy, so counts and shares are approximate.", "A shell's centre is the mean energy of the middle 80% of its filled states, over all its element's atoms, and its marks are the means around their 10% and 90% points. Its count includes its share of the bonds, so a formally empty shell has one too.", "Energies are from the Fermi level, and states are counted down to −17 eV. A shell may have gaps between its marks, so its centre is a mean and needn't be a level. Weight in a distant band can pull a mark far out, and the centre too.", "Densities of states are of both spins, and are converged to about 5%, except beside narrow peaks and in dips. Those at the Fermi level are averaged over about 0.1 eV, so beside a steep edge they take in its tail.", "The rest of the states lies in shells that aren't named, such as most elements' outer s, or in no orbital, as between the atoms. Most metals' empty p shells aren't projected on, so their neighbours' counts and shares take in part of that weight.", "The empty d shell of Ba is projected on for the shares, and not for the counts.", "The d shell of Ba is wide enough to take in part of the neighbours' states, so its weight at the Fermi level can be too high.", "These states are calculated without spin–orbit coupling, which would split Ba 5p and Se 4p."], "values": {"filled_shells": {"Ba 5p": {"electrons_per_atom": 6.0, "centre_eV": -12.74, "lower_mark_eV": -13.5, "upper_mark_eV": -12.1}, "B 2p": {"electrons_per_atom": 2.3, "centre_eV": null, "lower_mark_eV": null, "upper_mark_eV": -2.6}, "Se 4p": {"electrons_per_atom": 4.6, "centre_eV": -2.49, "lower_mark_eV": -5.6, "upper_mark_eV": -0.9}}, "states_at_the_fermi_level_per_eV_per_atom": 0.096, "mean_states_per_eV_per_atom_in_ranges_from_the_fermi_level": {"−1.5 to 0 eV": 0.58, "−0.3 to 0 eV": 0.097, "0 to 0.3 eV": 0.1, "0 to 1.5 eV": 0.13}, "shares_at_the_fermi_level_percent": {"Se 4p": 86, "Ba 5d": 5, "B 2p": 3, "the rest": 7}, "states_at_the_fermi_level_per_eV_per_atom_of_its_element": {"Ba 5d": 0.023, "B 2p": 0.012, "Se 4p": 0.14}}, "structure": {"cell": {"a": 12.377, "b": 5.976, "c": 8.582, "beta": 115.36}, "sites": [["Ba", "4i", 0.2002, 0, 0.2211], ["B", "4i", 0.1211, 0, 0.7381], ["Se", "4i", 0.2252, 0, 0.6281], ["Se", "8j", 0.0613, 0.2515, 0.8277]], "relaxed_in": "r²SCAN+rVV10", "starting_structure": "a calculated one from the Alexandria database"}, "ground_state": {"method": "r²SCAN+rVV10", "program": "our DFT code", "energy_above_hull_meV_per_atom": 108, "magnetic_order": "none"}, "notes_on_the_results": {"notes": ["Part of B 2p lies far down, among the s bands, which pull its lower mark down to −13.3 eV, and can pull its centre too, which comes out at −5.97 eV, so neither is given as a value.", "Within 1.5 eV of the Fermi level the density of states, per eV and atom and averaged over about 0.1 eV, is highest (1.22) at −1.25 eV. It stays above half of that from −2.18 to −0.78 eV, which reaches beyond those 1.5 eV. Within 1.5 eV of the Fermi level it is lowest (0.071) at the upper end of that range."]}, "run_times": {"this_property": ["Our DFT code, r²SCAN+rVV10 single point with density of states, 2 runs (10 atoms, 245 k-points, 1,521-point k-mesh for the density of states): 52 to 59 s each on 16 vCPUs (AMD EPYC).", "Of these, the runs added for the analysis of the shells (methods run: r²SCAN+rVV10) used 14 vCPU-minutes.", "Of these, the runs added for the analysis of the Fermi level (methods run: r²SCAN+rVV10) used 16 vCPU-minutes.", "A calculation may also rest on runs that weren't added for it."]}}